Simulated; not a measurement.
{"formula": "MgMn6(PO4)6", "space_group": "P1", "property": "relaxed structure and formation energy", "method": {"name": "r²SCAN+U (U = 1.7 eV on Mn)", "program": "dft", "known_error": "On oxides and halides with a U in our tests, it missed measured formation enthalpies by 0.03 eV per atom and volumes by 1% on average. Its competing phases and elements may have used any of our builds. Put on one zero, their energies agreed within 0.13 meV per atom in nine of ten, but about one magnetic run in fifty ended in another state."}, "notes": ["The hull is built from a list of measured and predicted phases of these elements, in the same method. Most of those were relaxed by a learned potential and then loosely by DFT, which in a few left the potential's cell as it was.", "The energies of the metals with a U, and of O₂, F₂ and Cl₂, each have a shift that is fitted to measured formation enthalpies.", "A label such as Mn1 counts that element's sites, in the structure's order.", "The formation energy is relative to hcp Mg, Mn's fitted energy, black P (measured enthalpies usually start from red P or else from white P, which lies higher) and O₂'s fitted energy.", "Its gap is called direct or indirect in the zone of the magnetic cell, which is twice as large as the crystal's primitive cell and folds its bands.", "In our tests on oxides, the gap in r²SCAN with a U missed measured ones by 0.5 eV on average, and was about as often too wide as too narrow.", "r²SCAN+U can choose the wrong magnetic order, or give one to a crystal that really has none."], "caution": "Some of these results are doubtful; see the notes after them.", "values": {"formation_energy_eV_per_atom": -2.34, "energy_above_hull_meV_per_atom": 94, "band_gap_eV": 0.87, "gap_is_direct": true, "least_direct_gap_eV": 0.87, "density_g_per_cm3": 3.14, "volume_Å3_per_atom": 13.22, "magnetic_order": "antiferromagnetic", "kind_of_order_is_decided_in_this_method": true, "net_moment_μB_per_formula_unit": 0.0, "dimensions_of_bonding": 3, "is_polar": true, "nearest_neighbours_Å": {"P–O": 1.49, "Mn–O": 1.87, "Mg–O": 1.95}, "neighbours": {"Mg": "6 O at 1.95 to 2.31 Å", "Mn1": "6 O at 2.02 to 2.42 Å", "Mn2": "5 O at 1.98 to 2.36 Å", "Mn3 and Mn4": "5 O at 1.87 to 2.28 Å [distorted MnO₅ square pyramid; more O from 2.75 Å]", "Mn5": "5 O (4 at 1.89 to 1.94 and 1 at 2.22 Å)", "Mn6": "5 O (4 at 1.89 to 1.96 and 1 at 2.61 Å)", "P1, P2, P3, P4, P5 and P6": "4 O at 1.49 to 1.60 Å", "O1, O7, O9, O10, O12, O13, O14, O15, O19, O21 and O23": "1 P at 1.49 to 1.55 Å and 1 Mn at 1.87 to 2.02 Å (P–O–Mn 109 to 163°)", "O2, O3, O17 and O24": "1 P at 1.53 to 1.54 Å, 1 Mn at 2.05 to 2.24 Å and 1 Mg at 1.95 to 2.15 Å", "O4 and O8": "1 P at 1.54 to 1.57 Å and 2 Mn at 2.04 to 2.28 Å", "O5, O20 and O22": "1 P at 1.53 to 1.57 Å and 2 Mn (1 at 1.89 to 2.08 and 1 at 2.36 to 2.61 Å)", "O6 and O18": "1 P at 1.57 to 1.60 Å, 1 Mn at 1.90 Å and 1 Mg at 2.08 to 2.31 Å", "O11 and O16": "1 P at 1.57 to 1.58 Å and 2 Mn (1 at 1.94 to 1.96 and 1 at 2.22 to 2.24 Å)"}, "shortest_distances_of_other_pairs_Å": {"Mn–P": 2.59, "Mg–Mn": 3.25, "Mn–Mn": 3.66}, "lowest_mixture_of_other_formulas": [{"formula": "MnPO4", "space_group": "P2_1/c", "share_of_atoms": 0.513, "formation_energy_eV_per_atom": -2.34, "structure_is_by_analogy": true}, {"formula": "MgMnP2O7", "space_group": "C2", "share_of_atoms": 0.297, "formation_energy_eV_per_atom": -2.666, "structure_is_from": "the Materials Project"}, {"formula": "Mn2P2O7", "space_group": "C2/m", "share_of_atoms": 0.099, "formation_energy_eV_per_atom": -2.459}, {"formula": "Mn7O8(PO4)", "space_group": "I4_1/acd", "share_of_atoms": 0.09, "formation_energy_eV_per_atom": -2.173, "structure_is_by_analogy": true}], "energy_above_that_mixture_meV_per_atom": 94}, "structure": {"cell": {"a": 8.017, "b": 8.258, "c": 8.918, "alpha": 104.33, "beta": 112.2, "gamma": 104.51}, "sites": [["Mg", "1a", 0.0416, 0.0024, 0.0441], ["Mn", "1a", 0.0624, 0.6129, 0.8865], ["Mn", "1a", 0.0986, 0.159, 0.7092], ["Mn", "1a", 0.4439, 0.3363, 0.3602], ["Mn", "1a", 0.4563, 0.9448, 0.6091], ["Mn", "1a", 0.5892, 0.8119, 0.0467], ["Mn", "1a", 0.8883, 0.5212, 0.2192], ["P", "1a", 0.1232, 0.7522, 0.5725], ["P", "1a", 0.3963, 0.987, 0.244], ["P", "1a", 0.4609, 0.481, 0.0591], ["P", "1a", 0.6583, 0.7121, 0.7074], ["P", "1a", 0.8632, 0.2618, 0.8638], ["P", "1a", 0.966, 0.1805, 0.3036], ["O", "1a", 0.1439, 0.686, 0.717], ["O", "1a", 0.1501, 0.2324, 0.2805], ["O", "1a", 0.1907, 0.8382, 0.1371], ["O", "1a", 0.2253, 0.9636, 0.6481], ["O", "1a", 0.2428, 0.7058, 0.475], ["O", "1a", 0.3772, 0.1329, 0.1609], ["O", "1a", 0.3654, 0.2973, 0.9176], ["O", "1a", 0.4464, 0.0909, 0.4342], ["O", "1a", 0.4694, 0.4889, 0.2356], ["O", "1a", 0.5618, -0.0685, 0.2403], ["O", "1a", 0.3626, 0.6102, -0.0046], ["O", "1a", 0.5706, 0.5116, 0.5874], ["O", "1a", 0.5469, 0.7464, 0.8129], ["O", "1a", 0.6388, 0.836, 0.6022], ["O", "1a", 0.647, 0.1612, 0.8016], ["O", "1a", 0.6728, 0.5841, 0.0901], ["O", "1a", 0.8726, 0.7622, 0.8365], ["O", "1a", 0.8353, -0.0012, 0.1324], ["O", "1a", 0.8716, 0.3201, 0.2874], ["O", "1a", 0.9139, 0.3359, 0.7382], ["O", "1a", 0.9111, 0.6789, 0.4271], ["O", "1a", 0.9387, 0.4373, 0.0294], ["O", "1a", 0.9942, 0.1431, 0.4644], ["O", "1a", 0.9821, 0.1432, 0.8991]], "relaxed_in": "r²SCAN+U (U = 1.7 eV on Mn)", "before_relaxation": {"source": "a calculated one from the Materials Project", "space_group": "P1", "cell": {"a": 8.58, "b": 8.877, "c": 8.931, "alpha": 107.24, "beta": 110.44, "gamma": 105.43}, "sites": [["Mg", "1a", 0, 0, 0], ["Mn", "1a", 0.0282, 0.6154, 0.8321], ["Mn", "1a", 0.1224, 0.1669, 0.7153], ["Mn", "1a", 0.387, 0.3463, 0.3525], ["Mn", "1a", 0.4632, 0.9422, 0.5868], ["Mn", "1a", 0.6334, 0.8654, 0.0959], ["Mn", "1a", 0.8618, 0.477, 0.2276], ["P", "1a", 0.1356, 0.7752, 0.5686], ["P", "1a", 0.353, 0.9811, 0.2074], ["P", "1a", 0.4982, 0.503, 0.0895], ["P", "1a", 0.645, 0.6981, 0.7212], ["P", "1a", 0.8646, 0.2549, 0.8634], ["P", "1a", 0.9791, 0.2022, 0.3477], ["O", "1a", 0.1598, 0.7125, 0.7126], ["O", "1a", 0.1825, 0.2871, 0.3973], ["O", "1a", 0.1894, 0.8071, 0.0903], ["O", "1a", 0.2232, 0.9775, 0.6505], ["O", "1a", 0.2495, 0.728, 0.4703], ["O", "1a", 0.2727, 0.1157, 0.158], ["O", "1a", 0.3222, 0.3921, 0.9187], ["O", "1a", 0.4197, 0.0403, 0.4067], ["O", "1a", 0.5082, 0.4528, 0.2446], ["O", "1a", 0.5154, 0.0088, 0.1643], ["O", "1a", 0.5246, 0.6972, 0.1593], ["O", "1a", 0.5572, 0.5051, 0.5899], ["O", "1a", 0.5722, 0.7214, 0.8591], ["O", "1a", 0.6121, 0.8135, 0.6256], ["O", "1a", 0.656, 0.1524, 0.7803], ["O", "1a", 0.665, 0.494, 0.0598], ["O", "1a", 0.8554, 0.7544, 0.823], ["O", "1a", 0.8721, 0.0481, 0.1498], ["O", "1a", 0.901, 0.3406, 0.356], ["O", "1a", 0.9172, 0.3628, 0.7696], ["O", "1a", 0.9326, 0.6926, 0.4238], ["O", "1a", 0.9366, 0.3699, 0.0631], ["O", "1a", 0.9475, 0.1167, 0.4647], ["O", "1a", 0.9651, 0.13, 0.8556]]}}, "notes_on_the_results": {"notes": ["DFT reaches this structure both by itself and after a learned potential has taken the relaxation's first steps. No distortion of lower symmetry was looked for, except any that an order of spins or orbitals brings, so the crystal may be unstable against one.", "The crystal's relaxation moved far from the starting structure.", "Through its 6 O, Mg shares edges with 2 Mn and 2 P, and corners with 2 Mn and 2 P. Through its 5 to 6 O, each Mn shares edges with 0 to 1 Mg and 1 P, and corners with 0 to 1 Mg, 1 to 3 Mn (Mn–O–Mn 118 to 154°) and 3 to 4 P. Through its 4 O, each P shares edges with 0 to 1 Mg and 0 to 2 Mn, and corners with 0 to 1 Mg and 2 to 4 Mn.", "No other structure of this formula was found to lie lower.", "Occupations of the d shells' natural orbitals, out of 1 for each spin, with U = 1.7 eV on Mn: Mn1, majority 1.00 × 3, 0.98, 0.96 and minority 0.08, 0.07, 0.04, 0.03, 0.02; Mn2, majority 1.00 × 2, 0.99 × 2, 0.97 and minority 0.08, 0.07, 0.04, 0.03, 0.02; Mn3, majority 1.00, 0.99 × 3, 0.47 and minority 0.22, 0.10, 0.08 × 2, 0.06; Mn4, majority 1.00, 0.99 × 2, 0.98, 0.50 and minority 0.23, 0.10, 0.08, 0.07, 0.06. Other sites are left out.", "The electrons with a U may settle in several states, and this is the lowest that a search found in this cell."]}, "run_times": {"relaxation_and_ground_state": ["The learned potential PET-OMat, first guess at the structure, which DFT may not use (37 atoms): 19 s on 4 vCPUs (Intel Xeon).", "r²SCAN+U single point, 69 runs (spin-polarised): from 26 s (37 atoms, 3×3×3 k-mesh) to 2.5 min (37 atoms, 128 k-points) on 16 vCPUs (AMD EPYC), summing to 66 min.", "r²SCAN+U search for the lowest filling of the orbitals, 3 runs (spin-polarised, light settings): from 25 s to 41 s (both of those: 37 atoms, 8 k-points) on 16 vCPUs (AMD EPYC), summing to 1.7 min.", "r²SCAN+U relaxation, 9 runs (spin-polarised): from 44 s (37 atoms, 3×3×3 k-mesh, 2 steps) to 4.9 min (37 atoms, 3×3×3 k-mesh, 29 steps) on 16 vCPUs (AMD EPYC), summing to 23 min.", "r²SCAN+U single point with band energies, 2 runs (74 atoms, 48 k-points, spin-polarised): 4.5 min (bands at 60 k-points) and 6.5 min (bands at 86 k-points) on 16 vCPUs (AMD EPYC).", "Together these used 27 vCPU-hours."]}}